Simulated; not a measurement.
{"formula": "AlNbO4", "space_group": "C2/m", "property": "point defect", "of": {"defect": "Cl on O's site", "site": ["O", "4i", 0.3651, 0, 0.8056]}, "method": {"name": "HSE06 supercell at one k-point, with the atoms held where r²SCAN left them after a search in PBEsol, and corrected for its size", "program": "VASP 6.6.1, with our DFT code for the band gap and the permittivities, and pydefect 0.10.1 for the correction"}, "notes": ["Only the nearest neighbours are listed, so longer bonds may be left out.", "In such a compound of Nb, HSE06's gap may be too wide as well as too narrow, and the levels' depths err with it.", "The remaining notes are on the crystal's structure and ground state.", "A crystal with this formula and space group has been made, but this one began from another, predicted structure, and needn't have the same arrangement of atoms.", "In a wide-gap oxide of Ti, V, Nb, Ta, Mo or W, the gap in r²SCAN is typically 0 to 15% below the measured edge of absorption, by our tests."], "caution": "Some of these results are doubtful; see the notes after them.", "structure": {"cell": {"a": 11.828, "b": 3.769, "c": 6.611, "beta": 105.91}, "sites": [["Al", "4i", 0.0994, 0, 0.1814], ["Nb", "4i", 0.1905, 0, 0.7521], ["O", "4i", 0.0624, 0, 0.8778], ["O", "4i", 0.1291, 0, 0.4748], ["O", "4i", 0.2659, 0, 0.1721], ["O", "4i", 0.3651, 0, 0.8056]], "relaxed_in": "r²SCAN", "starting_structure": "a calculated one from the Materials Project"}, "values": {"host_band_gap_eV": 4.67, "stable_charges": [1, 0], "further_charges_may_be_stable": true, "transition_levels": [{"charges": "+1/0", "above_valence_band_eV": 3.87, "below_conduction_band_eV": 0.8}]}, "ground_state": {"method": "r²SCAN", "program": "our DFT code", "energy_above_hull_meV_per_atom": 51, "magnetic_order": "none"}, "notes_on_the_results": {"notes": ["Charges from +1 to −1 were calculated, in a supercell of 96 atoms whose images lie 10.0 Å apart. There, at one mean-value k-point, away from Γ, VASP relaxed twelve defect structures with PBEsol, and then, with r²SCAN, the best at each charge that the defect held. A relaxation stops, often at its first step in the second functional, once it is predicted to gain under 4 meV more in the first or 8 meV in the second, and that gain is counted. One that runs out of steps may have up to 50 meV left. The size correction (after Kumagai and Oba) uses a static permittivity of 8.0 to 14.4 by axis. Of three sites it is on the one that is lowest at a charge of +1, by 0.81 and 2.51 eV in PBEsol. Its other charges were started only there, and on another site its levels may differ. Of the four sites that O has, only three were calculated.", "VASP then ran HSE06 on two of the defect's structures and on the perfect cell, with the atoms held. Those are the states that were stable in r²SCAN or might become so, and the hybrid hasn't tested any other charge. The valence-band top is the perfect cell's highest level, moved by r²SCAN's step from its k-point to the true top, and the gap of 4.7 eV is HSE06's by our DFT code.", "As the Fermi level rises through the gap, the defect's charge goes from +1 to 0. (+1/0) lies 3.87 eV above the valence-band top and 0.80 eV below the conduction-band bottom. No negative state was found to be stable in the gap (but no starting structure put a second electron into the first one's distortion).", "Counting from the valence-band top, the study from r²SCAN's energies, in the same gap, has (+1/0) at 3.58 eV. That study's energy at a charge of 0 isn't plain r²SCAN's, whose self-interaction tends to spread a carrier. The trapped electron's energy is taken from its orbital, as calculated in the same structure without that carrier.", "At a charge of +1, it has 2 Al at 2.31 Å, 1 Nb at 2.54 Å and 6 O at 2.67 to 2.80 Å, where O had 2 Al at 1.93 Å, 1 Nb at 2.00 Å and 6 O at 2.47 to 2.93 Å, and lies 0.6 Å off the site. At a charge of 0, with one unpaired electron and 82% of the atoms' spin on one Nb, it has 2 Al at 2.32 Å, 1 Nb at 2.52 Å and 6 O at 2.67 to 2.82 Å, where O had 2 Al at 1.93 Å, 1 Nb at 2.00 Å and 6 O at 2.47 to 2.93 Å, and lies 0.6 Å off the site.", "With self-interaction taken out, the study in r²SCAN traps an electron 1.09 eV from the conduction-band bottom, at a charge of 0. Methods can differ by half an eV or more on such a carrier, even on one structure.", "At a charge of −1 the extra electrons spread widely from each of the search's usual starting structures that settled in PBEsol, whose conduction band lies too low. So four distorted starting structures were relaxed again at a k-point where that band lies 0.21 eV higher. None gave a settled structure with those electrons localised in the gap. A DX centre isn't ruled out.", "The remaining notes are on the crystal's structure and ground state.", "The crystal lies 51 meV per atom above another structure of this formula, one from the Materials Project in space group C2/m too but with its atoms arranged differently."], "on_the_method": {"known_error": "Twenty donors' levels were 0.13 eV from measured ones on average, but the eight deeper than 0.1 eV were 0.3 off and the worst 1.2."}}, "run_times": {"this_property": ["Our DFT code, r²SCAN single point (12 atoms, 72 k-points): 9 s on 4 vCPUs (AMD EPYC).", "Our DFT code, HSE06 single point with band energies (12 atoms, 36 k-points, bands at 4 k-points): 29 s on 16 vCPUs (AMD EPYC).", "Our DFT code, r²SCAN single point with band energies (12 atoms, 128 k-points, bands at 4 k-points): 12 s on 4 vCPUs (AMD EPYC).", "Our DFT code, r²SCAN DFPT Γ-point phonons, permittivity and Born charges with their ground state (12 atoms, 72 k-points, further k-points of its own for the field's response): 18 s on 16 vCPUs (AMD EPYC).", "pydefect, finite-size charge corrections, 15 runs: 2 to 3 s each on 4 vCPUs, summing to 41 s.", "Its runs, timed or not, include those on the perfect crystal, and the semilocal search for the defect's structures."]}}